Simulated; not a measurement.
{"material": "Im-3m Nb(110) on I4/mcm Zr₂Ni(211)", "family": "joints between two conductors", "design": {"substrate": "Zr2Ni", "film": "Nb", "fit": 1}, "method": "One abrupt interface between two stoichiometric slabs in vacuum, at 0 K, with the film strained to the substrate. Indices are on the axes of each space group's standard setting. Each crystal was relaxed beforehand in r²SCAN+rVV10 in VASP. The learned potential PET-MAD ranked its faces and endings, and with D3 chose the arrangement, and but for magnetic metals and some other magnets set the film's thinning and inner displacements and each slab's far face, which DFT holds as they are. r²SCAN+rVV10 in our DFT code (PAW, 480 eV, dipole correction) relaxed up to 6 Å on each side of the interface, and the same atoms of each slab alone, for up to three pairs of endings. The values are those of the pair with the highest work of separation less the cost of its two cuts, which is the potential's less what the bare slabs gain in DFT.", "check_against_measurements": {"summary": "The works were compared with published values for 30 pairs. The 6 pairs of solid elements, whose values rest on estimated surface energies, were 0.27 J/m² off (root mean square), but the 24 of a metal on a carbide, nitride or boride, mostly measured as liquid drops and then raised by 28% (the median by which the solid metals' calculated surface energies exceed their liquids' measured surface tensions), were 1.3 J/m² too high on average, and their differences hardly beat predicting none (1.15 against 1.26 J/m²). The work functions of 41 faces, nearly all of elements, were 0.31 eV off, and 0.11 eV too low on average. Works between other compounds, and the distance, are unchecked. About a fifth of the library was added after this comparison: most of its magnets, ordered alloys and semimetals, every crystal of over 24 atoms, and those with Pr, Nd or a noble gas.", "properties": {"work of separation": {"bar": "missed, with an error in a change of 1.18 J/m², against a bar of 0.45 and 1.44 for predicting no change", "least_change_taken_as_resolved": "1.45 J/m²"}, "contact potential": {"bar": "missed, with an error in a change of 0.41 eV, against a bar of 0.30 and 0.82 for predicting no change", "least_change_taken_as_resolved": "0.45 eV"}}}, "warnings": ["Nothing tests how far the two crystals would react in time, or whether this interface could be grown. Other faces, endings or oxygen contents can give very different values."], "substrate": {"formula": "Zr2Ni", "space_group": "I4/mcm", "lattice_lengths_A": [6.451, 6.451, 5.235], "face": "(211)", "cells_in_the_ending": 1, "outer_planes_before_relaxing": "ZrNi, Zr₂ at 0.6 Å, ZrNi at 1.2 Å, ZrNi at 2.6 Å", "on_the_relaxed_bare_face": "each element's outermost atom lies at a depth of 0.0 Å for Ni and 0.2 Å for Zr", "bare_work_function_eV": 4.01}, "film": {"formula": "Nb", "space_group": "Im-3m", "lattice_lengths_A": [3.294, 3.294, 3.294], "face": "(110)", "cells_in_the_ending": 1, "outer_planes_before_relaxing": "Nb, Nb at 2.3 Å", "note": "The lattice lengths are the unstrained crystal's, and the bare levels the strained film's.", "bare_work_function_eV": 4.79}, "fit": "6 cells of Nb(110) on 1 of Zr₂Ni(211), with [1-1-3] along [1-1-1], in 43.1 Å² and 60 atoms; the film is strained by −2.5% and −3.9% in the plane and +5.3% along its normal", "values": {"work_of_separation_J_per_m2": 4.03, "shortest_distance_across_A": 2.53, "contact_potential_eV": 0.78}, "standard_errors": {}, "definitions": {"work_of_separation_J_per_m2": "The energy to part the interface into two relaxed slabs, with the film still strained.", "shortest_distance_across_A": "The shortest distance between an atom of the substrate and one of the film.", "contact_potential_eV": "The film's work function less the substrate's, on the bare faces that join."}, "search": ["the learned potential PET-MAD, with D3's dispersion, relaxed 30 placings of 3 pairs of endings, and has a work of separation of 4.25 J/m² for this one", "Zr₂Ni ends, before relaxing and in one cell of its face, in ZrNi, Zr₂ at 0.6 Å, ZrNi at 1.2 Å, ZrNi at 2.6 Å"], "other_endings": ["in the same DFT with Zr₂Ni ending in Ni, ZrNi at 1.4 Å, Zr₂ at 1.9 Å, ZrNi at 2.4 Å, which ranks 0.33 J/m² behind: contact potential +0.70 eV and work of separation 3.85 J/m², with a bare work function of 4.08 eV for Zr₂Ni and Nb–Ni nearest across (its joined cell's furthest atom, of Ni, moved 1.97 Å; less sure, for a rearranged joined cell and a rearranged bare slab)", "in the same DFT with Zr₂Ni ending in Zr, Zr₂ at 0.4 Å, ZrNi at 0.9 Å, ZrNi at 2.4 Å, which ranks 0.56 J/m² behind: contact potential +1.10 eV and work of separation 3.62 J/m², with a bare work function of 3.69 eV for Zr₂Ni and Nb–Ni nearest across (its joined cell's furthest atom, of Ni, moved 0.70 Å)"], "bonding": "shortest distance across 2.53 Å (Nb–Ni, the film's atom first); contacts within 1.17 times their covalent radii and 0.7 Å of both atoms' shortest: Nb–Ni 11.6 per nm² at 2.53–2.98 Å, Nb–Zr 30.2 per nm² at 2.73–3.60 Å", "structure": {"cell_A": [[5.259, 0.0, 0.0], [-1.351, 8.197, 0.0], [0.0, 0.0, 35.84]], "symbols": "Ni Zr Zr Zr Zr Ni Ni Zr Zr Zr Zr Ni Ni Zr Zr Zr Zr Ni Ni Zr Zr Zr Zr Ni Ni Zr Zr Zr Zr Ni Nb Nb Nb Nb Nb Nb Nb Nb Nb Nb Nb Nb Nb Nb Nb Nb Nb Nb Nb Nb Nb Nb Nb Nb Nb Nb Nb Nb Nb Nb", "substrate_atoms": 30, "positions_from_the_learned_potential_A": [[1.9, 7.77, 6.53], [0.64, 3.44, 6.71], [3.18, 5.47, 7.04], [0.61, 0.08, 7.03], [3.2, 2.17, 7.44], [0.5, 5.89, 7.53], [4.53, 4.05, 8.86], [1.93, 7.82, 9.07], [0.64, 1.71, 9.45], [1.9, 4.48, 9.53], [-0.73, 6.6, 9.91], [3.26, 2.17, 10.16], [1.95, 0.29, 11.42], [4.59, 4.07, 11.63], [1.93, 6.17, 12.03], [4.58, 0.73, 12.07], [1.93, 2.83, 12.46], [-0.71, 6.62, 12.68], [3.26, 4.74, 13.97], [1.98, 0.32, 14.18], [4.61, 2.41, 14.53], [0.62, 5.22, 14.61], [3.23, 7.29, 15.02], [2.02, 2.88, 15.17], [0.66, 0.98, 16.54], [3.32, 4.84, 16.85], [0.6, 6.81, 17.15], [3.29, 1.57, 17.14], [0.72, 3.52, 17.28], [3.17, 7.48, 17.71], [2.1, 5.45, 29.31], [3.53, 4.77, 26.98], [2.11, 5.45, 24.54], [3.52, 4.76, 22.1], [2.04, 5.48, 19.63], [2.55, 2.72, 29.31], [3.98, 2.04, 26.98], [2.56, 2.72, 24.54], [3.98, 2.03, 22.08], [2.5, 2.78, 19.68], [1.65, 8.19, 29.31], [3.08, 7.5, 26.98], [1.66, 8.18, 24.54], [3.09, 7.51, 22.1], [3.01, 0.02, 19.76], [-0.75, 6.82, 29.31], [0.68, 6.14, 26.98], [-0.75, 6.82, 24.54], [0.69, 6.14, 22.11], [-0.77, 6.81, 19.74], [-0.3, 4.09, 29.31], [1.13, 3.4, 26.98], [-0.3, 4.08, 24.54], [1.12, 3.4, 22.09], [-0.4, 4.11, 19.74], [0.15, 1.36, 29.31], [1.58, 0.67, 26.98], [0.15, 1.35, 24.54], [1.56, 0.69, 22.09], [0.19, 1.33, 19.5]], "relaxed_positions_A": [[1.9, 7.77, 6.53], [0.64, 3.44, 6.71], [3.18, 5.47, 7.04], [0.61, 0.08, 7.03], [3.2, 2.17, 7.44], [0.5, 5.89, 7.53], [4.53, 4.05, 8.86], [1.93, 7.82, 9.07], [0.64, 1.71, 9.45], [1.9, 4.48, 9.53], [-0.73, 6.6, 9.91], [3.26, 2.17, 10.16], [1.95, 0.29, 11.42], [4.59, 4.07, 11.63], [1.93, 6.17, 12.03], [4.58, 0.73, 12.07], [1.93, 2.83, 12.46], [-0.71, 6.62, 12.68], [3.26, 4.74, 13.97], [1.95, 0.32, 14.18], [4.6, 2.4, 14.52], [0.62, 5.22, 14.58], [3.2, 7.3, 15.01], [1.99, 2.88, 15.17], [0.67, 0.99, 16.55], [3.3, 4.84, 16.81], [0.6, 6.79, 17.14], [3.26, 1.55, 17.12], [0.69, 3.54, 17.28], [3.19, 7.49, 17.74], [2.1, 5.46, 29.33], [3.53, 4.78, 27.0], [2.11, 5.46, 24.55], [3.51, 4.76, 22.1], [2.04, 5.49, 19.62], [2.55, 2.73, 29.33], [3.98, 2.05, 27.0], [2.56, 2.73, 24.55], [4.0, 2.04, 22.08], [2.54, 2.79, 19.67], [1.65, 8.19, 29.33], [3.08, 7.51, 27.0], [1.66, 8.19, 24.55], [3.09, 7.51, 22.12], [3.01, 0.03, 19.79], [-0.75, 6.83, 29.33], [0.68, 6.14, 27.0], [-0.75, 6.82, 24.55], [0.68, 6.14, 22.14], [-0.73, 6.78, 19.76], [-0.3, 4.1, 29.33], [1.13, 3.41, 27.0], [-0.3, 4.09, 24.55], [1.12, 3.4, 22.11], [-0.37, 4.1, 19.73], [0.15, 1.36, 29.33], [1.58, 0.68, 27.0], [0.15, 1.36, 24.55], [1.59, 0.71, 22.12], [0.24, 1.31, 19.46]], "largest_force_eV_per_A": 0.025}, "run_times": ["structure search with the learned potential PET-MAD and D3 (60 atoms): 96 s on 16 vCPUs (Intel Xeon).", "r²SCAN+rVV10 relaxation of a slab in our DFT code, 7 runs (30 to 60 atoms): 37 to 149 s each on 16 vCPUs (AMD EPYC, Intel Xeon).", "r²SCAN+rVV10 single point of a slab in our DFT code, 7 runs (30 to 60 atoms): 22 to 128 s each on 16 vCPUs (AMD EPYC, Intel Xeon)."]}